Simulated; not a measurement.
{"formula": "BaSr4InAl5", "space_group": "P-6m2", "property": "Bader charges", "method": {"name": "r²SCAN, with Bader's analysis of the density", "program": "our DFT code", "known_error": "In our tests on over 100 crystals, our DFT code's and VASP's mean charges of an element differed by 0.01 e in the median, and by about 0.3 e at most, in perchlorates, where our DFT code's match a calculation with all the electrons."}, "notes": ["Sites are numbered by element in the order of the structure's list, and are given only where an element's atoms differ by 0.05 e or more.", "A Bader charge is not an oxidation state: in a salt it's usually smaller, and in an alloy it also counts how the atoms share the space.", "Our own script averages the atoms' charges, and gives any maximum of the density on a bond between two like atoms of a non-metal or metalloid to those atoms.", "Electrons between the atoms, as in an electride, count as an atom's unless the density has a maximum there."], "caution": "The crystal's structure or ground state is in some doubt; see the notes after the results.", "structure": {"cell": {"a": 5.894, "c": 11.037}, "sites": [["Ba", "1a", 0, 0, 0], ["Sr", "2h", "1/3", "2/3", 0.3329], ["Sr", "2i", "2/3", "1/3", 0.2003], ["In", "1c", "1/3", "2/3", 0], ["Al", "2g", 0, 0, 0.3132], ["Al", "3k", 0.8266, 0.1734, 0.5]], "relaxed_in": "r²SCAN", "starting_structure": "a calculated one from the Open Quantum Materials Database"}, "values": {"mean_charges_e": {"Ba": 0.96, "Sr": 1.23, "In": -1.99, "Al": -0.78}, "charges_of_unlike_sites_e": {"Al1": -1.08, "Al2": -0.58}, "mean_basin_volumes_Å3": {"Ba": 31.7, "Sr": 23.1, "In": 60.0, "Al": 29.6}}, "ground_state": {"method": "r²SCAN", "program": "our DFT code", "energy_above_hull_meV_per_atom": 17, "magnetic_order": "ferromagnetic", "kind_of_order_is_decided_in_this_method": false}, "notes_on_the_results": {"notes": ["The remaining notes are on the crystal's structure and ground state.", "The magnetic order is undecided, since the lowest states are too close to rank with confidence. DFT often gives a metal weak moments that the real one lacks, so this one's may not be real."]}, "run_times": {"this_property": ["Our DFT code, r²SCAN single point with Bader charges (11 atoms, 486 k-points, spin-polarised): 62 s on 16 vCPUs (AMD EPYC)."]}}